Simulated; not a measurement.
{"formula": "FeRhIr3B3", "space_group": "Pmmm", "property": "orbital make-up of the electronic states", "method": {"name": "r²SCAN, with Löwdin's projections of the states", "program": "our DFT code", "known_error": "In our tests on 61 crystals, our DFT code and VASP agreed within 0.05 eV on a centre and 1 point on a share nine times in ten, but another choice of orbitals often changes a share by 10 to 60% of itself, and typically moves a centre by 0.1 eV, or by 0.3 for an early metal's d and 0.7 for a metal's p."}, "notes": ["Our DFT code projects the states on free atoms' orbitals, made orthogonal by Löwdin's method, and our own script averages over energy, so counts and shares are approximate.", "A shell's centre is the mean energy of the middle 80% of its filled states, over all its element's atoms, and its marks are the means around their 10% and 90% points. Its count includes its share of the bonds, so a formally empty shell has one too.", "Energies are from the Fermi level, and states are counted down to −12 eV, or −17 for B 2p. A shell may have gaps between its marks, so its centre is a mean and needn't be a level. Weight in a distant band can pull a mark far out, and the centre too.", "Densities of states are of both spins, and are converged to about 5%, except beside narrow peaks and in dips. Those at the Fermi level are averaged over about 0.1 eV, so beside a steep edge they take in its tail.", "The rest of the states lies in shells that aren't named, such as most elements' outer s, or in no orbital, as between the atoms. Most metals' empty p shells aren't projected on, so their neighbours' counts and shares take in part of that weight.", "These states are calculated without spin–orbit coupling, which would split Ir 5d.", "The remaining notes are on the crystal's structure and ground state.", "r²SCAN puts the magnetic metals Cr, Fe and Co too low in energy beside many of their compounds, so one that has been made can seem unstable, most of all where that element is among its competing phases.", "r²SCAN can give a metal moments that are too large, or that the real one lacks, and can choose the wrong order."], "caution": "The crystal's structure or ground state is in some doubt; see the notes after the results.", "structure": {"cell": {"a": 2.781, "b": 2.823, "c": 23.086}, "sites": [["Fe", "1a", 0, 0, 0], ["Fe", "1d", 0.5, 0, 0.5], ["Rh", "2r", 0, 0.5, 0.4199], ["Ir", "2q", 0, 0, 0.3102], ["Ir", "2s", 0.5, 0, 0.1981], ["Ir", "2t", 0.5, 0.5, 0.0841], ["B", "2q", 0, 0, 0.1227], ["B", "2r", 0, 0.5, 0.242], ["B", "2s", 0.5, 0, 0.3792]], "relaxed_in": "r²SCAN", "starting_structure": "a calculated one, made by putting other elements into a structure from the Materials Project or the Crystallography Open Database and relaxing it with the learned potential PET-OMat"}, "values": {"filled_shells": {"Fe 3d": {"electrons_per_atom": 6.5, "centre_eV": -3.48, "lower_mark_eV": -5.3, "upper_mark_eV": -0.9}, "Rh 4d": {"electrons_per_atom": 8.2, "centre_eV": -3.56, "lower_mark_eV": -6.6, "upper_mark_eV": -1.2}, "Ir 5d": {"electrons_per_atom": 7.8, "centre_eV": -4.07, "lower_mark_eV": -7.7, "upper_mark_eV": -1.2}, "B 2p": {"electrons_per_atom": 2.4, "centre_eV": -5.34, "lower_mark_eV": -8.7, "upper_mark_eV": -2.0}}, "states_at_the_fermi_level_per_eV_per_atom": 0.33, "mean_states_per_eV_per_atom_in_ranges_from_the_fermi_level": {"−1.5 to 0 eV": 0.54, "−0.3 to 0 eV": 0.37, "0 to 0.3 eV": 0.3, "0 to 1.5 eV": 0.46}, "shares_at_the_fermi_level_percent": {"Ir 5d": 41, "Fe 3d": 24, "Rh 4d": 15, "B 2p": 12, "the rest": 9}, "states_at_the_fermi_level_per_eV_per_atom_of_its_element": {"Fe 3d": 0.63, "Rh 4d": 0.39, "Ir 5d": 0.37, "B 2p": 0.1}}, "ground_state": {"method": "r²SCAN", "program": "our DFT code", "energy_above_hull_meV_per_atom": 20, "magnetic_order": "antiferromagnetic", "kind_of_order_is_decided_in_this_method": false}, "notes_on_the_results": {"notes": ["Within 1.5 eV of the Fermi level the density of states, per eV and atom and averaged over about 0.1 eV, is highest (0.78) at the lower end of that range. Within 1.5 eV of the Fermi level it is lowest (0.29) at +0.20 eV.", "The remaining notes are on the crystal's structure and ground state.", "The magnetic order is undecided, since the lowest states are too close to rank with confidence."]}, "run_times": {"this_property": ["Our DFT code, r²SCAN single point with density of states (32 atoms, 507 k-points, 1,656-point k-mesh for the density of states, spin-polarised): 24 min on 16 vCPUs (Intel Xeon)."]}}